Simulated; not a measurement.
{"formula": "Tc3Se4I", "space_group": "P2_1/c", "property": "self-trapping of a carrier as a small polaron", "of": {"carrier": "hole"}, "method": {"name": "r²SCAN+rVV10 supercell at one k-point, searched from several distortions in PBEsol, with the carrier's self-interaction avoided by taking its energy from an orbital of the distorted, neutral cell and its forces from a run with a twentieth of it", "program": "VASP 6.6.1, with our DFT code for the permittivities", "known_error": "In 34 cases in oxides and halides, of which only three were free holes, it agreed with measurement on whether a carrier traps itself."}, "notes": ["Only a few of the crystal's bonds and sites were distorted, so a trap elsewhere isn't ruled out.", "The values leave out spin–orbit coupling.", "The remaining notes are on the crystal's structure and ground state.", "With spin–orbit coupling a gap in r²SCAN+rVV10 is usually too narrow, so it needn't be nearer the real one than the gap without."], "caution": "The crystal's structure or ground state is in some doubt; see the notes after the results.", "structure": {"cell": {"a": 6.585, "b": 12.039, "c": 11.313, "beta": 115.6}, "sites": [["Tc", "4e", 0.0355, 0.1422, 0.4492], ["Tc", "4e", 0.0412, 0.0564, 0.6606], ["Tc", "4e", 0.3027, 0.5227, 0.0614], ["Se", "4e", 0.2215, 0.7102, 0.9584], ["Se", "4e", 0.2679, 0.0662, 0.3412], ["Se", "4e", 0.2996, 0.6029, 0.2634], ["Se", "4e", 0.3679, 0.1637, 0.6675], ["I", "4e", 0.112, 0.1335, 0.9084]], "relaxed_in": "r²SCAN+rVV10", "starting_structure": "a calculated one from the Materials Project"}, "values": {"trapping_energy_eV": 0.0}, "ground_state": {"method": "r²SCAN+rVV10", "program": "our DFT code", "energy_above_hull_meV_per_atom": 0, "magnetic_order": "none"}, "notes_on_the_results": {"notes": ["The supercell has 64 atoms, and its images lie 11.3 Å apart. In that cell, at one mean-value k-point, away from Γ, VASP relaxed eight starting distortions with PBEsol, in which none bound the hole, and then the likeliest of them with r²SCAN+rVV10. In r²SCAN+rVV10, at that k-point, the undistorted cell's highest filled orbital is 51% on Se, 35% on Tc and 14% on I, counting only what lies within spheres about the atoms.", "No self-trapped hole was found. From the likeliest starting structure it spread too far to count as localised in both functionals, even when the forces that it exerts on the atoms were artificially increased. So the trapping energy is given as 0. A large polaron, wider than the cell, isn't ruled out.", "A starting distortion around a single atom was calculated for Tc and I, and for no other element. A lower state may have been missed, since the starting structures covered two of the three sites of Tc and none of the four sites of Se.", "The remaining notes are on the crystal's structure and ground state.", "The ground state's band edges weren't searched for again with spin–orbit coupling, so its gap with that may be too wide.", "At its size, the gap in r²SCAN+rVV10 is typically 20 to 40% too narrow, by our tests, and can be under half the real one."]}, "run_times": {"this_property": ["Our DFT code, r²SCAN single point (32 atoms, 12 k-points): 40 s on 4 vCPUs (Intel Xeon).", "Our DFT code, r²SCAN single point (32 atoms, 63 k-points): 25 s on 16 vCPUs (AMD EPYC).", "Our DFT code, r²SCAN single point with band energies, 2 runs (32 atoms, 12 k-points): 15 s (bands at 11 k-points) and 35 s (bands at 48 k-points) on 16 vCPUs (AMD EPYC).", "Our DFT code, r²SCAN DFPT Γ-point phonons, permittivity and Born charges with their ground state (32 atoms, 36 k-points, further k-points of its own for the field's response): 15 min on 16 vCPUs (Intel Xeon)."]}}